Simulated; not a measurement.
{"material": "WSTe on GeSe", "family": "stacked monolayers of unlike semiconductors", "design": {"first": "GeSe", "second": "WSTe"}, "what": "The band offsets of one monolayer on another. The barrier for an electron is the second sheet's conduction edge less the first's, and for a hole the first's valence edge less the second's. Where a sheet's two faces are of different elements, the one named last faces the other sheet. A polar sheet's free structure may be given either way up. No sheet's stability was tested. Structures are Cartesian, in Å.", "method": "Each free sheet is relaxed in r²SCAN+rVV10 within its structure type, after a rough relaxation in PBEsol. Its band edges against the vacuum are HSE06's, with r²SCAN's shift by spin–orbit coupling. A slightly strained common cell, relaxed in r²SCAN+rVV10, adds the dipole that joining makes. It stands for a twisted or incommensurate stack, on which the spacing and binding depend. The sheets' mixing of states and screening of each other are left out, as are excitons, and an alloy is one ordered cell. All is in VASP, without spin polarisation.", "check_against_measurements": {"summary": "No barrier for electrons was scored against a measurement in this family. Five between dichalcogenides of Mo, W or Pt were missed by 0.07 eV on average (Baranowski 2017, Li 2021, Catanzaro 2023, Zhao 2024, Zhang 2025). The one that was found for another sheet, from MoS₂ into BN, is converted from two measurements for holes that disagree (Xing 2020, Huberich 2026), and the calculation is 1.3 eV under their mean. The barrier for holes failed its check, mostly through doubtful measurements that it missed by up to 2.8 eV, as from WSe₂ into SnS₂ (Zribi 2019). It was 0.4 to 0.5 eV too small into BN from three dichalcogenides (Ulstrup 2019, Sushko 2020, Magorrian 2022), and 0.4 too large from MoSe₂ into PbI₂ (Xiao 2020). From WS₂ into GaS it is 0.97 eV, against 0.58 for stoichiometric GaS and 0.92 for a sulphur-poor film (Lu 2021). The least change below is a guess from those misses. No binding energy was checked.", "properties": {"barrier for electrons": {"bar": "unchecked", "least_change_taken_as_resolved": "0.6 eV"}}, "failed": {"barrier for holes": "an error in a change of 1.12 eV, against a bar of 0.35 and 1.07 for predicting no change, mostly through three doubtful measurements among nine"}}, "caution": "Some of these results are doubtful; see the notes after them.", "first": {"name": "GeSe", "formula": "GeSe", "structure_type": "puckered, like black phosphorus", "edges_against_the_facing_vacuum_eV": {"r2SCAN": {"valence": -4.908, "conduction": -3.314}, "HSE06": {"valence": -5.065, "conduction": -3.193}, "HSE06_with_spin_orbit_shift": {"valence": -5.048, "conduction": -3.229}}, "edges_in_this_cell's_zone": ["0.55 Å⁻¹ from Γ", "0.65 Å⁻¹ from Γ"], "gap_eV": 1.819, "least_direct_gap_eV": 2.076, "vacuum_rise_from_far_to_facing_side_eV": -0.0, "before_relaxing": {"symbols": ["Ge", "Se", "Ge", "Se"], "cell": [[3.96, 0.0, 0.0], [0.0, 4.368, 0.0], [0.0, 0.0, 16.544]], "positions": [[0.0, 0.17472, 9.544], [1.98, 2.00928, 9.544], [1.98, 2.35872, 7.0], [0.0, -0.17472, 7.0]]}, "relaxed": {"symbols": ["Ge", "Se", "Ge", "Se"], "cell": [[3.786147, 0.0, 0.0], [0.0, 4.580577, 0.0], [0.0, 0.0, 16.58345]], "positions": [[0.0, 0.279277, 9.58345], [1.893074, 2.011011, 9.462981], [1.893074, 2.569566, 7.0], [0.0, 4.3013, 7.120468]]}}, "second": {"name": "WSTe", "formula": "WTeS", "structure_type": "trigonal prisms, like MoS₂", "edges_against_the_facing_vacuum_eV": {"r2SCAN": {"valence": -4.419, "conduction": -3.064}, "HSE06": {"valence": -4.64, "conduction": -2.903}, "HSE06_with_spin_orbit_shift": {"valence": -4.597, "conduction": -2.948}}, "edges_in_this_cell's_zone": ["0.06 Å⁻¹ from Γ", "K"], "gap_eV": 1.649, "least_direct_gap_eV": 1.746, "vacuum_rise_from_far_to_facing_side_eV": -1.481, "before_relaxing": {"symbols": ["S", "W", "Te"], "cell": [[3.1702, 0.0, 0.0], [-1.5851, 2.745474, 0.0], [0.0, 0.0, 17.635568]], "positions": [[0.0, 1.830316, 7.0], [0.0, 0.0, 8.583144], [0.0, 1.830316, 10.635568]]}, "relaxed": {"symbols": ["S", "W", "Te"], "cell": [[3.349885, 0.0, 0.0], [-1.674943, 2.901086, 0.0], [0.0, 0.0, 17.371237]], "positions": [[-0.0, 1.934057, 7.0], [-0.0, 0.0, 8.476005], [-0.0, 1.934057, 10.371237]]}}, "alignment": "type II, with electrons in GeSe and holes in WSTe, 1.51 eV apart", "barriers_from_first_into_second_eV": {"electron": 0.14, "hole": -0.309}, "stack": {"principal_strains": [[0.0124, -0.0212], [0.0227, -0.0119]], "spacing_A": 3.555, "rigid_binding_meV_per_A2": 20.27, "rise_of_second_sheet_by_the_dipole_eV": -0.142, "before_relaxing": {"symbols": ["Ge", "Se", "Ge", "Se", "Ge", "Se", "Ge", "Se", "Ge", "Se", "Ge", "Se", "Ge", "Se", "Ge", "Se", "S", "W", "Te", "S", "W", "Te", "S", "W", "Te", "S", "W", "Te", "S", "W", "Te", "S", "W", "Te", "S", "W", "Te"], "cell": [[5.872895, 0.0, 0.0], [-2.564846, 11.70453, 0.0], [0.0, 0.0, 23.806687]], "positions": [[1.230942, 8.599992, 9.58345], [1.435894, 6.030671, 9.462981], [1.872154, 5.673858, 7.0], [4.372342, 6.030671, 7.120468], [-1.064294, 5.673859, 9.58345], [5.013553, 3.104538, 9.462981], [-0.423082, 2.747726, 7.0], [2.077106, 3.104538, 7.120468], [2.513365, 2.747727, 9.58345], [2.718317, 0.178406, 9.462981], [0.58973, 11.526123, 7.0], [5.654765, 0.178406, 7.120468], [-2.346717, 11.526124, 9.58345], [3.73113, 8.956803, 9.462981], [-1.705505, 8.599991, 7.0], [0.794683, 8.956803, 7.120468], [2.479975, 6.858303, 16.806687], [3.511877, 8.530379, 15.330682], [2.479975, 6.858303, 13.43545], [2.373803, 3.514152, 16.806687], [3.405705, 5.186227, 15.330682], [2.373803, 3.514152, 13.43545], [2.267631, 0.17, 16.806687], [3.299533, 1.842076, 15.330682], [2.267631, 0.17, 13.43545], [-0.403386, 8.530379, 16.806687], [0.628515, 10.202454, 15.330682], [-0.403386, 8.530379, 13.43545], [-0.509558, 5.186228, 16.806687], [0.522343, 6.858303, 15.330682], [-0.509558, 5.186228, 13.43545], [5.257165, 1.842076, 16.806687], [0.416172, 3.514151, 15.330682], [5.257165, 1.842076, 13.43545], [2.586147, 10.202455, 16.806687], [0.31, 0.17, 15.330682], [2.586147, 10.202455, 13.43545]]}, "relaxed": {"symbols": ["Ge", "Se", "Ge", "Se", "Ge", "Se", "Ge", "Se", "Ge", "Se", "Ge", "Se", "Ge", "Se", "Ge", "Se", "S", "W", "Te", "S", "W", "Te", "S", "W", "Te", "S", "W", "Te", "S", "W", "Te", "S", "W", "Te", "S", "W", "Te"], "cell": [[5.872895, 0.0, 0.0], [-2.564846, 11.70453, 0.0], [0.0, 0.0, 23.536991]], "positions": [[1.23154, 8.593878, 9.627487], [1.435166, 6.035723, 9.495403], [1.858286, 5.668771, 7.016847], [4.371492, 6.049866, 7.142185], [-1.089582, 5.68261, 9.615524], [5.017155, 3.132005, 9.49338], [-0.429943, 2.744676, 7.019209], [2.084174, 3.12209, 7.126393], [2.498756, 2.729043, 9.589931], [2.752461, 0.177558, 9.457901], [0.592927, 11.516824, 7.0], [5.667732, 0.200351, 7.173032], [-2.33285, 11.520031, 9.639007], [3.749451, 8.967708, 9.501797], [-1.706753, 8.594185, 7.021137], [0.804189, 8.966303, 7.156247], [2.477813, 6.86246, 16.530385], [3.513375, 8.519682, 15.060587], [2.484703, 6.865267, 13.165712], [2.375774, 3.51915, 16.532006], [3.412358, 5.181261, 15.061966], [2.374035, 3.519667, 13.17894], [2.260718, 0.170133, 16.531611], [3.302777, 1.831299, 15.064344], [2.25324, 0.171129, 13.182301], [-0.40701, 8.52904, 16.530308], [0.624875, 10.18672, 15.061651], [-0.41044, 8.529509, 13.165002], [-0.506743, 5.190442, 16.531044], [0.529142, 6.849118, 15.05684], [-0.505341, 5.180941, 13.177728], [5.251325, 1.843322, 16.536991], [0.419502, 3.497796, 15.065445], [5.252339, 1.83635, 13.170065], [2.575904, 10.200203, 16.533169], [0.30307, 0.157455, 15.067537], [2.576464, 10.204446, 13.171909]]}}, "notes_on_the_results": {"warnings": ["One barrier is too near zero for this method to settle the type of alignment."]}, "run_times": ["r²SCAN+rVV10 relaxation of a free sheet in VASP, on 8×8 k-points (4 atoms): 1,366 s on 16 vCPUs (AMD EPYC).", "r²SCAN and HSE06 bands of a free sheet in VASP, on 12×10 k-points (4 atoms): 320 s on 16 vCPUs (AMD EPYC).", "r²SCAN bands of a free sheet with spin–orbit coupling in VASP, on 36×30 k-points (4 atoms): 1,749 s on 16 vCPUs (AMD EPYC).", "r²SCAN+rVV10 relaxation of a free sheet in VASP, on 10×10 k-points (3 atoms): 247 s on 16 vCPUs (Intel Xeon).", "r²SCAN and HSE06 bands of a free sheet in VASP, on 18×18 k-points (3 atoms): 421 s on 16 vCPUs (AMD EPYC).", "r²SCAN bands of a free sheet with spin–orbit coupling in VASP, on 36×36 k-points (3 atoms): 406 s on 16 vCPUs (Intel Xeon).", "r²SCAN+rVV10 search for the stack's spacing in VASP, on 4×2 k-points (37 atoms): 1,699 s on 16 vCPUs (Intel Xeon).", "r²SCAN+rVV10 relaxation of the stack in VASP, on 4×2 k-points, 2 runs (37 atoms): 1,639 to 3,339 s each on 16 vCPUs (AMD EPYC).", "r²SCAN+rVV10 energy and dipole of the stack in VASP, on 4×2 k-points (37 atoms): 695 s on 16 vCPUs (Intel Xeon).", "r²SCAN+rVV10 energy and dipole of the stack's lower sheet in VASP, on 4×2 k-points (16 atoms): 255 s on 16 vCPUs (Intel Xeon).", "r²SCAN+rVV10 energy and dipole of the stack's upper sheet in VASP, on 4×2 k-points (21 atoms): 252 s on 16 vCPUs (AMD EPYC)."]}